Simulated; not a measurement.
{"formula": "VCr2Mn", "space_group": "I4/mmm", "property": "plasma frequency and Fermi velocity", "method": {"name": "r²SCAN", "program": "The DFT code and BoltzTraP2 26.3.1", "known_error": "In our tests on 28 metals, its plasma frequencies missed the measured ones by 13% in the median and were mostly too high, most of all in the magnets Fe and FeSn, at 1.7 and 2.6 times the measured."}, "notes": ["BoltzTraP2 interpolated the bands from 525 irreducible k-points. The sums over the Fermi surface are at 300 K, without spin–orbit coupling. The plasma frequency is Drude's, unscreened. All electrons are taken to have one mean free path λ, which isn't calculated. Correlations that make electrons heavier are left out.", "These are the figures of the magnetic order that is given, and can change much with that order.", "The remaining notes are on the crystal's structure and ground state.", "r²SCAN puts the magnetic metals Cr, Fe and Co too low in energy beside many of their compounds, so one that has been made can seem unstable, most of all where that element is among its competing phases.", "r²SCAN can give a metal moments that are too large, or that the real one lacks, and can choose the wrong order.", "r²SCAN's large moments on Cr made several metals' volumes over 5% too large in our tests."], "structure": {"cell": {"a": 4.224, "c": 11.844}, "sites": [["V", "4e", 0, 0, 0.1259], ["Cr", "4c", 0, 0.5, 0], ["Cr", "4e", 0, 0, 0.378], ["Mn", "4d", 0, 0.5, 0.25]], "relaxed_in": "r²SCAN", "starting_structure": "a calculated one from the Alexandria database"}, "values": {"plasma_frequency_eV": 3.38, "rms_fermi_velocity_1e5_m_per_s": 5.36, "resistivity_times_mean_free_path_1e-16_ohm_m2": 24.2, "lowest_plasma_frequency_eV": 2.89, "highest_plasma_frequency_eV": 3.6, "resistivity_times_mean_free_path_along_best_axis_1e-16_ohm_m2": 21.5, "resistivity_times_mean_free_path_along_worst_axis_1e-16_ohm_m2": 32.2, "spin_polarisation_of_current_percent": 45}, "ground_state": {"method": "r²SCAN", "program": "dft", "energy_above_hull_meV_per_atom": 23, "magnetic_order": "ferrimagnetic"}, "notes_on_the_results": {"notes": ["The plasma frequency is 3.60 eV in the ab plane and 2.89 along c, with a root mean square of 3.38.", "The resistivity times λ is 21.5 × 10⁻¹⁶ Ω m² in the ab plane and 32.2 along c, with a harmonic mean of 24.2.", "The mean plasma frequency is 2.88 eV for the majority spin and 1.78 eV for the minority spin, which add in squares. In these sums the two spins have 0.12 and 0.08 states per eV and atom, with root-mean-square velocities of 5.94 and 4.39 × 10⁵ m/s. With one relaxation time, the current's spin polarisation is 45%, in favour of the majority spin."]}, "run_times": {"this_property": ["r²SCAN single point with band energies, 5 runs (8 atoms, 864 k-points, spin-polarised): from 15 s (bands at 180 k-points) to 33 s (bands at 525 k-points) on 16 vCPUs (Intel Xeon), summing to 1.9 min.", "BoltzTraP2, band interpolation and Boltzmann transport, 3 runs (8 atoms, 11 bands): from 7 s (180 irreducible k-points) to 9 s (525 irreducible k-points) on 4 vCPUs (Intel Xeon), summing to 24 s.", "Together these used 33 vCPU-minutes."]}}